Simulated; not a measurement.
{"formula": "Gd5Sn4", "space_group": "Pnma", "property": "electric field gradients and quadrupole couplings", "method": {"name": "r²SCAN", "program": "dft", "known_error": "In our tests on 74 crystals, none a known magnet or with a U, 83 quadrupole couplings lay typically 10% from the measured ones, but small ones can be far off, and in four salts with nearly degenerate d orbitals Fe's Mössbauer splittings were mostly 1.6 to 3 times too large."}, "notes": ["The gradients are for atoms at rest. Vzz is the tensor's principal value of largest size. A coupling is the size of eQVzz/h, for the isotope's tabulated quadrupole moment Q (Stone, IAEA, INDC(NDS)-0833, 2021). A site's number counts its element's sites in the structure's order.", "Spin–orbit coupling is left out, which can move the gradients at and beside Gd and Sn. In our tests it moved some heavy elements' by next to nothing, and Bi's in Bi₂Se₃ by over half.", "The gradient at Gd1, Gd2 and Gd3 is less sure than the known error says: in our tests on three metals, Gd's was 0.4 to 1.6 times the measured one.", "The gradients are those of the magnetic state, whose order, uneven filling of the orbitals or slight distortion can give a site a gradient or an asymmetry that the structure's symmetry forbids. Where it makes a site's atoms differ, the largest is given. An NQR line leaves out the hyperfine field of that order, which would split it.", "The remaining notes are on the crystal's structure and ground state.", "r²SCAN can choose the wrong magnetic order in a metal."], "caution": "Some of these results are doubtful; see the notes after them.", "structure": {"cell": {"a": 7.99, "b": 15.623, "c": 8.304}, "sites": [["Gd", "4c", 0.1585, 0.25, -0.001], ["Gd", "8d", -0.0035, 0.0935, 0.6818], ["Gd", "8d", 0.1656, 0.6251, 0.83], ["Sn", "4c", 0.0321, 0.25, 0.3968], ["Sn", "4c", 0.2914, 0.25, 0.6452], ["Sn", "8d", 0.1723, 0.0402, 0.0341]], "relaxed_in": "r²SCAN", "starting_structure": "a calculated one from the Open Quantum Materials Database"}, "values": {"sites": {"Gd1": {"Vzz_1e21_V_per_m2": -5.36, "asymmetry": 0.18, "Vzz_axis": "towards a neighbouring Sn", "isotope": "155Gd", "quadrupole_coupling_size_MHz": 165, "highest_NQR_line_MHz": 82.7}, "Gd2": {"Vzz_1e21_V_per_m2": -3.62, "asymmetry": 0.97, "isotope": "155Gd", "quadrupole_coupling_size_MHz": 111, "highest_NQR_line_MHz": 63.7}, "Gd3": {"Vzz_1e21_V_per_m2": -4.9, "asymmetry": 0.82, "Vzz_axis": "at 77° to its shortest bond (to Sn)", "isotope": "155Gd", "quadrupole_coupling_size_MHz": 151, "highest_NQR_line_MHz": 83.4}, "Sn1": {"Vzz_1e21_V_per_m2": 14.7, "asymmetry": 0.2}, "Sn2": {"Vzz_1e21_V_per_m2": 20.0, "asymmetry": 0.39}, "Sn3": {"Vzz_1e21_V_per_m2": 19.2, "asymmetry": 0.54}}}, "ground_state": {"method": "r²SCAN", "program": "dft", "energy_above_hull_meV_per_atom": 0, "magnetic_order": "ferromagnetic"}, "notes_on_the_results": {"notes": ["At Sn1, Sn2 and Sn3, a coarser mesh of k-points may change the gradient by up to a quarter, or by 0.04 × 10²¹ V/m² where it is small.", "Where the asymmetry is near 1, Vzz's sign and axis say little."]}, "run_times": {"this_property": ["r²SCAN single point with electric field gradients, 2 runs (36 atoms, spin-polarised): 6.8 min (100 k-points) and 6.8 min (72 k-points) on 16 vCPUs (Intel Xeon)."]}}